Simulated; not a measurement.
{"formula": "ZrNi4Al2", "space_group": "P2_1/m", "property": "Bader charges", "method": {"name": "r²SCAN, with Bader's analysis of the density", "program": "our DFT code", "known_error": "In our tests on over 100 crystals, our DFT code's and VASP's mean charges of an element differed by 0.01 e in the median, and by about 0.3 e at most, in perchlorates, where our DFT code's match a calculation with all the electrons."}, "notes": ["Sites are numbered by element in the order of the structure's list, and are given only where an element's atoms differ by 0.05 e or more.", "A Bader charge is not an oxidation state: in a salt it's usually smaller, and in an alloy it also counts how the atoms share the space.", "Our own script averages the atoms' charges, and gives any maximum of the density on a bond between two like atoms of a non-metal or metalloid to those atoms.", "Electrons between the atoms, as in an electride, count as an atom's unless the density has a maximum there."], "structure": {"cell": {"a": 5.125, "b": 4.076, "c": 9.114, "beta": 104.9}, "sites": [["Zr", "2e", 0.1076, 0.25, 0.2531], ["Ni", "2e", 0.1049, 0.25, 0.6431], ["Ni", "2e", 0.5703, 0.25, 0.1835], ["Ni", "2e", 0.5659, 0.25, 0.6855], ["Ni", "2e", 0.8124, 0.25, 0.9524], ["Al", "2e", 0.2978, 0.25, 0.9235], ["Al", "2e", 0.6868, 0.25, 0.455]], "relaxed_in": "r²SCAN", "starting_structure": "a calculated one from the Alexandria database"}, "values": {"mean_charges_e": {"Zr": 1.63, "Ni": -1.27, "Al": 1.73}, "charges_of_unlike_sites_e": {"Ni1": -1.27, "Ni2": -1.47, "Ni3": -1.24, "Ni4": -1.11, "Al1": 1.78, "Al2": 1.69}, "mean_basin_volumes_Å3": {"Zr": 13.0, "Ni": 16.3, "Al": 6.9}}, "ground_state": {"method": "r²SCAN", "program": "our DFT code", "energy_above_hull_meV_per_atom": 91, "magnetic_order": "none"}, "run_times": {"this_property": ["Our DFT code, r²SCAN single point with Bader charges (14 atoms, 480 k-points): 40 s on 16 vCPUs (Intel Xeon)."]}}